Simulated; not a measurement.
{"formula": "Ba2Pd4GeBi3", "space_group": "P-4m2", "property": "plasma frequency and Fermi velocity", "method": {"name": "r²SCAN+rVV10", "program": "The DFT code and BoltzTraP2 26.3.1", "known_error": "In our tests on 28 metals, its plasma frequencies missed the measured ones by 13% in the median and were mostly too high, most of all in the magnets Fe and FeSn, at 1.7 and 2.6 times the measured."}, "notes": ["BoltzTraP2 interpolated the bands from 544 irreducible k-points. The sums over the Fermi surface are at 300 K, without spin–orbit coupling. The plasma frequency is Drude's, unscreened. All electrons are taken to have one mean free path λ, which isn't calculated. Correlations that make electrons heavier are left out."], "structure": {"cell": {"a": 4.789, "c": 10.801}, "sites": [["Ba", "2g", 0, 0.5, 0.2516], ["Pd", "1a", 0, 0, 0], ["Pd", "1b", 0.5, 0.5, 0], ["Pd", "2g", 0, 0.5, 0.6145], ["Ge", "1c", 0.5, 0.5, 0.5], ["Bi", "1d", 0, 0, 0.5], ["Bi", "2g", 0, 0.5, 0.8723]], "relaxed_in": "r²SCAN+rVV10", "starting_structure": "a calculated one from the Alexandria database"}, "values": {"plasma_frequency_eV": 4.21, "rms_fermi_velocity_1e5_m_per_s": 5.65, "resistivity_times_mean_free_path_1e-16_ohm_m2": 16.4, "lowest_plasma_frequency_eV": 2.31, "highest_plasma_frequency_eV": 4.89, "resistivity_times_mean_free_path_along_best_axis_1e-16_ohm_m2": 12.4, "resistivity_times_mean_free_path_along_worst_axis_1e-16_ohm_m2": 44.4}, "ground_state": {"method": "r²SCAN+rVV10", "program": "dft", "energy_above_hull_meV_per_atom": 69, "magnetic_order": "none"}, "notes_on_the_results": {"notes": ["The plasma frequency is 4.89 eV in the ab plane and 2.31 along c, with a root mean square of 4.21. On their own k-mesh, these sums have 0.53 states per eV and atom at the Fermi level.", "The resistivity times λ is 12.4 × 10⁻¹⁶ Ω m² in the ab plane and 44.4 along c, with a harmonic mean of 16.4."]}, "run_times": {"this_property": ["r²SCAN+rVV10 single point with band energies, 7 runs (10 atoms, 192 k-points): from 13 s (bands at 40 k-points) to 42 s (bands at 320 k-points) on 16 vCPUs, summing to 3.3 min.", "BoltzTraP2, band interpolation and Boltzmann transport, 4 runs (10 atoms, 6 bands): from 4 s (40 irreducible k-points) to 8 s (544 irreducible k-points) on 4 vCPUs (AMD EPYC), summing to 23 s.", "Together these used 54 vCPU-minutes."]}}